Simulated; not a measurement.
{"formula": "C3H11AlOSi", "space_group": "C2/c", "property": "Seebeck coefficient against doping and temperature", "of": {"carriers": "electrons"}, "method": {"name": "Boltzmann equation at a constant relaxation time, on HSE06's bands with spin–orbit coupling, as our own script fitted them to its levels and r²SCAN's", "program": "The DFT code and BoltzTraP2 26.3.1", "known_error": "In our only tests with gaps over 1 eV in r²SCAN, on three oxides and TiCoSb, whose gaps reach 2.2 eV, it fell short of all 14 measured coefficients, typically by a third. Our checks add no k-points between the lines that a note describes, so a value can occasionally be off by several times what they show, above all where many bands cross near an edge, as in a supercell."}, "notes": ["Each mass is that of one parabolic band with as many electrons and the same conductivity or Seebeck coefficient.", "The values without an axis are for grains of all orientations side by side. In so low a symmetry the axes are the conductivity's principal ones, which are found anew at each doping and temperature.", "While one sign of carrier conducts, the coefficient depends on how the relaxation time changes with energy, and not on its length. The second set of values has scattering in proportion to the density of states, which in doped crystals missed measurements by more, nearly always falling short, and sometimes had the wrong sign.", "The highest power factor is sought among the dopings of 10¹⁷ to 10²¹ per cm³ that give the coefficient the carriers' own sign, and leave the Fermi level within 0.5 eV of the gap.", "Doping only moves the Fermi level in the static crystal's bands, which is crude at 10²¹ per cm³. Phonon drag and polarons are left out, and whether the crystal can be so doped or so heated isn't calculated.", "The remaining notes are on the crystal's structure and ground state.", "The gap in r²SCAN+rVV10 is typically 20 to 30% too narrow, by our tests."], "values": {"net_doping_per_cm3": [1e+18, 1e+19, 1e+20, 1e+21], "seebeck_coefficient_microvolt_per_K": {"300 K": [-508, -312, -138, -28], "600 K": [-601, -403, -213, -51], "900 K": [-648, -450, -255, -75]}, "seebeck_coefficient_with_scattering_by_density_of_states_microvolt_per_K": {"300 K": [-450, -256, -87, -7], "600 K": [-539, -341, -153, -17], "900 K": [-591, -393, -199, -34]}, "seebeck_coefficient_by_axis_microvolt_per_K": {"best conducting": {"300 K": [-511, -315, -141, -36], "600 K": [-607, -409, -219, -58], "900 K": [-654, -456, -261, -77]}, "second": {"300 K": [-508, -312, -137, -13], "600 K": [-596, -398, -206, -31], "900 K": [-638, -440, -244, -56]}, "third": {"300 K": [-493, -298, -123, -19], "600 K": [-585, -387, -198, -70], "900 K": [-648, -450, -258, -118]}}, "conductivity_over_relaxation_time_1e18_per_ohm_m_s": {"300 K": [0.028, 0.27, 2.6, 16], "600 K": [0.023, 0.23, 2.2, 14], "900 K": [0.019, 0.18, 1.8, 12]}, "conductivity_over_relaxation_time_by_axis_1e18_per_ohm_m_s": {"best conducting": {"300 K": [0.045, 0.45, 4.3, 29], "600 K": [0.039, 0.39, 3.7, 26], "900 K": [0.032, 0.32, 3.1, 22]}, "second": {"300 K": [0.028, 0.28, 2.7, 14], "600 K": [0.023, 0.23, 2.2, 12], "900 K": [0.018, 0.18, 1.7, 10]}, "third": {"300 K": [0.0098, 0.097, 0.83, 3.5], "600 K": [0.0072, 0.071, 0.65, 3.5], "900 K": [0.0055, 0.055, 0.51, 3.5]}}, "fermi_level_above_the_conduction_band_bottom_eV": {"300 K": [-0.09, -0.03, 0.06, 0.24], "600 K": [-0.24, -0.12, 0.02, 0.23], "900 K": [-0.41, -0.23, -0.05, 0.21]}, "conductivity_mass_in_electron_masses": {"300 K": [1.0, 1.0, 1.1, 1.8], "600 K": [1.2, 1.2, 1.3, 2.1], "900 K": [1.5, 1.5, 1.6, 2.4]}, "seebeck_mass_in_electron_masses": {"300 K": [1.1, 1.1, 1.2, 0.92], "600 K": [1.1, 1.1, 1.2, 0.86], "900 K": [1.1, 1.1, 1.1, 0.87]}, "highest_power_factor_over_relaxation_time_1e10_W_per_m_K2_s": {"300 K": 4.9, "600 K": 11, "900 K": 13}, "doping_at_that_power_factor_per_cm3": {"300 K": 1e+20, "600 K": 2e+20, "900 K": 3e+20}, "seebeck_coefficient_at_that_power_factor_microvolt_per_K": {"300 K": -135, "600 K": -166, "900 K": -180}, "gap_of_these_bands_eV": 6.61}, "structure": {"cell": {"a": 19.071, "b": 7.558, "c": 9.619, "beta": 99.14}, "sites": [["Al", "8f", 0.0052, 0.1253, 0.1105], ["H", "8f", 0.0331, 0.3202, 0.0927], ["H", "8f", 0.0587, 0.1064, 0.291], ["H", "8f", 0.0707, 0.3642, 0.7894], ["H", "8f", 0.1038, 0.1744, 0.8856], ["H", "8f", 0.1127, 0.4463, 0.5078], ["H", "8f", 0.1621, 0.3438, 0.8519], ["H", "8f", 0.155, 0.2901, 0.4124], ["H", "8f", 0.1842, 0.1157, 0.2344], ["H", "8f", 0.2035, 0.3969, 0.5605], ["H", "8f", 0.207, 0.0682, 0.0674], ["H", "8f", 0.249, 0.0472, 0.7174], ["Si", "8f", 0.1288, 0.1655, 0.639], ["C", "8f", 0.1147, 0.2699, 0.8068], ["C", "8f", 0.1519, 0.3397, 0.5178], ["C", "8f", 0.1985, -0.0094, 0.6672], ["O", "8f", 0.0529, 0.0689, 0.5619]], "relaxed_in": "r²SCAN+rVV10", "starting_structure": "a measured one from the Crystallography Open Database"}, "ground_state": {"method": "r²SCAN+rVV10", "program": "dft", "energy_above_hull_meV_per_atom": 81, "magnetic_order": "none"}, "notes_on_the_results": {"notes": ["The bands are r²SCAN's, corrected by a fit to HSE06's own levels at 34 k-points. Near the edges the fit misses a point that is left out of it by about 2 meV, on average.", "The bands have a gap of 6.61 eV, against a gap of 5.83 eV in r²SCAN with spin–orbit coupling.", "Within 0.3 eV of their bottom, the conduction bands have minima at Γ (one valley).", "The sums count the calculated bands' states within 1.2 eV of the band edges, with BoltzTraP2's limit on the Fermi function's argument (fd._FD_XMAX) set to 60. For the second set, our script finds the mean squared velocity at each energy in bins of 0.005 meV, on up to eight randomly shifted k-meshes.", "BoltzTraP2 interpolated the bands from 1,484 k-points that symmetry leaves distinct, and misses further points near the edges by about 1 meV. The crystal's lattice planes lie up to 9.5 Å apart, so each k-point near a band edge was put on a line of 16 across the zone, at right angles to those planes. As a check, the sums were repeated with lines of half as many, and with a Fourier series that is smoother from one line to the next, each time with other random shifts. That changes the given tables of Seebeck coefficients and conductivities by 1% or less, with a coefficient's size taken as at least 86 μV/K and at most 500.", "The remaining notes are on the crystal's structure and ground state.", "Its volume ends 7% smaller than in the measured structure from which it began. The calculation leaves out thermal and zero-point expansion."]}, "run_times": {"this_property": ["r²SCAN single point, 2 runs (68 atoms): 8 s (15 k-points) and 16 s (64 k-points) on 16 vCPUs (AMD EPYC).", "r²SCAN single point with band energies, 2 runs (68 atoms, 15 k-points): 11 s (bands at 15 k-points) and 22 s (bands at 52 k-points) on 16 vCPUs (AMD EPYC).", "r²SCAN+SOC single point with band energies, 7 runs (68 atoms, 15 k-points): from 9 s (bands at 4 k-points) to 93 s (bands at 66 k-points) on 16 vCPUs, summing to 5.3 min.", "Gaussian-process model of a hybrid's correction to the bands, 3 runs: 1 to 2 s each on 4 vCPUs (AMD EPYC), summing to 4 s.", "HSE06+SOC single point with band energies, 2 runs (68 atoms, 6 k-points, light settings): 2.5 min (bands at 12 k-points) and 4.2 min (bands at 18 k-points) on 32 vCPUs (Intel Xeon).", "r²SCAN+SOC single point with band energies, 14 runs (68 atoms, 15 k-points): from 2.5 min to 7.4 min (both of those: bands at 95 k-points) on 16 vCPUs (Intel Xeon), summing to 71 min.", "BoltzTraP2, band interpolation and Boltzmann transport, 3 runs (68 atoms, 18 bands): from 40 s (748 irreducible k-points) to 43 s (1,484 irreducible k-points) on 4 vCPUs (Intel Xeon), summing to 2.0 min.", "BoltzTraP2, band interpolation and search for valleys (68 atoms, 18 bands, 157 irreducible k-points): 4 s on 4 vCPUs (Intel Xeon).", "Together these used 24 vCPU-hours."]}}